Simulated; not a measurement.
{"formula": "La6O5N", "space_group": "C2/m", "property": "relaxed structure and formation energy", "method": {"name": "r²SCAN", "program": "dft", "known_error": "On oxides and halides in our tests, it missed measured formation enthalpies by 0.07 eV per atom and volumes by 1% on average. Its competing phases and elements may have used any of our builds. Put on one zero, their energies agreed within 0.13 meV per atom in nine of ten, but about one magnetic run in fifty ended in another state."}, "notes": ["A learned potential took the relaxation's first steps, and DFT finished it. No distortion of lower symmetry was looked for, except any that an order of spins or orbitals brings, so the crystal may be unstable against one.", "The hull is built from a list of measured and predicted phases of these elements, in the same method. Most of those were relaxed by a learned potential and then loosely by DFT, which in a few left the potential's cell as it was.", "The states at the Fermi level are averaged over about 0.1 eV.", "A label such as La1 counts that element's sites, in the structure's order.", "The formation energy is relative to double hcp La, O₂ molecules and N₂ molecules.", "Our list of phases has no other structure of this formula, so none was compared."], "structure": {"cell": {"a": 6.332, "b": 10.962, "c": 6.339, "beta": 109.45}, "sites": [["La", "4i", 0.2515, 0, 0.7467], ["La", "8j", 0.248, 0.3349, 0.7483], ["O", "2a", 0, 0, 0], ["O", "4g", 0, 0.3366, 0], ["O", "4h", 0, 0.1673, 0.5], ["N", "2d", 0, 0.5, 0.5]], "relaxed_in": "r²SCAN", "before_relaxation": {"source": "a guess, made by putting other elements into another crystal's structure, and relaxing or resizing it with learned potentials", "space_group": "C2/m", "cell": {"a": 6.327, "b": 10.962, "c": 6.325, "beta": 109.5}, "sites": [["La", "4i", 0.2521, 0, 0.7473], ["La", "8j", 0.2477, 0.3349, 0.7481], ["O", "2a", 0, 0, 0], ["O", "4g", 0, 0.3361, 0], ["O", "4h", 0, 0.1673, 0.5], ["N", "2d", 0, 0.5, 0.5]]}}, "values": {"formation_energy_eV_per_atom": -2.839, "energy_above_hull_meV_per_atom": 1, "cohesive_energy_eV_per_atom": 6.39, "band_gap_eV": 0.0, "states_at_fermi_level_per_eV_per_atom": 0.42, "unenhanced_sommerfeld_coefficient_mJ_per_K2_per_mol_of_atoms": 0.98, "density_g_per_cm3": 7.42, "volume_Å3_per_atom": 17.29, "magnetic_order": "none", "dimensions_of_bonding": 3, "is_polar": false, "nearest_neighbours_Å": {"La–N": 2.56, "La–O": 2.57}, "neighbours": {"La1": "1 N at 2.56 Å and 5 O (2 at 2.57, 2 at 2.59 and 1 at 2.61 Å) [LaNO₅ octahedron]", "La2": "1 N at 2.56 Å and 5 O (3 at 2.58, 1 at 2.59 and 1 at 2.63 Å) [LaNO₅ octahedron]", "O1": "6 La (4 at 2.58 and 2 at 2.61 Å)", "O2": "6 La (2 at 2.57, 2 at 2.58 and 2 at 2.63 Å)", "O3": "6 La (2 at 2.58 and 4 at 2.59 Å)", "N": "6 La at 2.56 Å"}, "shortest_distances_of_other_pairs_Å": {"La–La": 3.62}, "lowest_mixture_of_other_formulas": [{"formula": "La3O2N", "space_group": "Fddd", "share_of_atoms": 0.5, "formation_energy_eV_per_atom": -2.613, "structure_is_by_analogy": true}, {"formula": "La2O3", "space_group": "P-3m1", "share_of_atoms": 0.417, "formation_energy_eV_per_atom": -3.683, "structure_is_from": "the Materials Project"}, {"formula": "La", "share_of_atoms": 0.083}], "energy_above_that_mixture_meV_per_atom": 1}, "notes_on_the_results": {"notes": ["Through its 5 O and 1 N, each La shares edges with 12 La, and corners with 6 La (La–N/O–La 179 to 180°).", "The relaxed crystal is itself among the listed phases, one built by analogy with a form of Ce₆O₅N.", "No lower state came from starting with parallel spins."]}, "run_times": {"relaxation_and_ground_state": ["The learned potential PET-MAD, first guess at the structure, which DFT may not use (12 atoms): 14 s on 4 vCPUs (Intel Xeon).", "r²SCAN single point, 2 runs (12 atoms): 20 s (180 k-points, light settings) and 28 s (60 k-points, spin-polarised) on 4 vCPUs (AMD EPYC).", "r²SCAN single point, 3 runs (12 atoms): from 9 s (180 k-points, spin-polarised, light settings) to 15 s (8×8×8 k-mesh) on 16 vCPUs (AMD EPYC), summing to 35 s.", "r²SCAN relaxation, 2 runs (12 atoms, 4 steps): 13 s (192 k-points) and 19 s (8×8×8 k-mesh) on 16 vCPUs (AMD EPYC).", "r²SCAN single point with band energies (12 atoms, 240 k-points, bands at 306 k-points): 19 s on 16 vCPUs (AMD EPYC).", "Together these used 27 vCPU-minutes."]}}